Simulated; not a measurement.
{"formula": "Ca3Zn2Ga4", "space_group": "C2/m", "property": "optical response and colour of a metal", "method": {"name": "r²SCAN", "program": "dft", "known_error": "In our tests on 21 metals, its reflectance near 633 nm missed the measured one by 4 percentage points in the median, but by 19 to 28 in copper, TiN and AuAl₂, and in an earlier test by 38 in VN."}, "notes": ["The spectrum is that of independent particles, without local fields or spin–orbit coupling. The free electrons' damping isn't calculated, but taken as 0.1 eV. The transitions between bands are smeared by 0.1 eV, and their lifetimes, which would smooth peaks and dips, are left out.", "A reflectance is a flat surface's at normal incidence, and the colour is that of its mirror reflection in daylight. They and ε are means over polarisations. The film is free-standing and has that mean ε, and the sunlight is AM1.5G. The sphere is far smaller than the wavelength, and a value for a range is a mean over photon energy.", "The lowest plasmon is taken as the first energy at which ε₁ rises through zero with an ε₂ under 2, or under 5 if that zero is sharp. The strongest peak of energy loss can lie far higher. Over 8 eV ε₁ often grazes zero, so the plasmon can be many eV wide, and another zero could have counted. Its energy hasn't been tested against measurement."], "structure": {"cell": {"a": 10.771, "b": 4.392, "c": 8.56, "beta": 107.46}, "sites": [["Ca", "2a", 0, 0, 0], ["Ca", "4i", 0.3562, 0, 0.3188], ["Zn", "4i", 0.3481, 0, 0.6826], ["Ga", "4i", 0.0844, 0, 0.4132], ["Ga", "4i", 0.2728, 0, 0.9358]], "relaxed_in": "r²SCAN", "starting_structure": "a calculated one from the Alexandria database"}, "values": {"unscreened_plasma_energy_of_free_electrons_eV": 3.94, "least_unscreened_plasma_energy_over_polarisations_eV": 3.5, "polarisation_of_plasmon_and_onset": "in the direction in which the crystal conducts best", "lowest_plasmon_eV": 12.87, "interband_onset_eV": null, "reflectance_percent": {"450 nm": 51, "550 nm": 58, "633 nm": 58, "650 nm": 59}, "permittivity_at_633_nm": {"ε1": -3.9, "ε2": 19}, "interband_ε2": {"0.5 eV": 37, "0.75 eV": 33, "1 eV": 24, "1.25 eV": 28, "1.5 eV": 26, "2 eV": 19, "3 eV": 11, "5 eV": 5.4}, "plasmonic_quality_−ε1/ε2_at_633_nm": 0.2, "colour_CIELAB": {"L*": 80, "a*": -1, "b*": 5, "C*": 5}, "sunlight_absorbed_by_an_opaque_piece_percent": 42, "daylight_through_a_10_nm_film_percent": 26, "width_of_hyperbolic_range_eV": 0.0, "absorption_of_a_small_sphere_in_water_um2_per_um3": {"400 to 700 nm": 19, "700 to 1350 nm": 5.2}, "mean_interband_ε2_from_800_to_2500_nm": 29}, "ground_state": {"method": "r²SCAN", "program": "dft", "energy_above_hull_meV_per_atom": 17, "magnetic_order": "none"}, "notes_on_the_results": {"notes": ["The free electrons' plasma energy is 3.94 eV (4.3 along b, 4.0 at 6° from a and 3.5 nearly perpendicular to the ab plane). The plasmon is given for light polarised in the direction in which the crystal conducts best. That polarisation's ε₁ first rises through zero at 1.13 eV, but with an ε₂ of 18 that is too damped to count as a plasmon. The lowest zero that is sharp, or has little loss, is the plasmon at 12.87 eV.", "For light polarised in the direction in which the crystal conducts best, the ε₂ of the transitions between bands is already over 1 at 0.3 eV, the lowest energy that is looked at, so no onset is given. A clear window, in which it stays under 1 just above the plasmon, is looked for only where the plasmon lies under 5 eV.", "At 633 nm, depending on the polarisation, the reflectance runs from 56 to 61%, a contrast of 6 points by the unrounded values.", "The absorption of a small sphere of it in water has no strong, clear peak between 0.5 and 5 eV, but rises to 92 μm² per μm³ by 5 eV. The sphere's plasmon needs ε₁ near −3.5 and a small ε₂.", "From 0.81 eV to 1.80 eV, ε₁ is negative for one polarisation and positive for another. But to count as hyperbolic it has to be larger in size than ε₂ in both, and no such range is 0.05 eV wide. Within that stretch it comes nearest at 0.96 eV, where ε is −11 + 22i along b and 12 + 24i at 33° from a."]}, "run_times": {"this_property": ["r²SCAN single point with independent-particle optics (9 atoms, 375 k-points, 125 bands, k·p interpolation between the k-points): 41 s on 16 vCPUs (AMD EPYC)."]}}